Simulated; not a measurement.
{"material": "amorphous Ta₆₅Ga₃₅ oxide", "family": "optical oxide films and glasses", "design": {"base": "Ta", "second": "Ga", "second_percent": 35, "third": null, "third_percent": 0, "fourth": null, "fourth_percent": 0}, "nominal_atomic_percent": {"Ga": 11.11, "O": 68.25, "Ta": 20.63}, "method": "One cell of this glass, which learned potentials quenched from the melt and DFT then relaxed. One cell's values scatter about the glass's. Springs kept the hot anions from pairing. So fast a quench leaves more disorder than a real glass has, and the composition may really crystallise or unmix. VASP then calculated the cells in r²SCAN+rVV10 at one k-point, without spin. A cell counts as relaxed if no force is over 0.15 eV/Å. A learned potential proposes how the ions follow a strain or a field, and directions in which it slides are pinned. That can leave one cell's modulus a fifth too high. The moduli are Voigt's averages, an upper bound. Neighbours are counted within 1.32 times the cation's usual distance to its three nearest anions, and their means are over the cations. The mean bond length averages each kind of bond's median. The formation energy is from the elements' crystals and molecules, whose runs had their own cutoff and k-meshes, with no correction. The electrons' responses are plain r²SCAN's. The spectrum is of independent electrons on a finer mesh, with the empty bands raised by HSE06's shift. Tauc's line is fitted where α is 30,000 to 200,000 per cm, and no gap is given where it ends well below the cells' lowest transitions. The index is at 633 nm, from ε∞ in a finite field, with that spectrum's dispersion.", "check_against_measurements": {"summary": "Against measurements on dense films and bulk glasses of oxides and oxynitrides, this method's mean error, and its root-mean-square error in a change, were: density 1% low and 5% (45 cases); Young's modulus 18% low and 21% (29 cases); index 1% high and 3% (34 cases); dielectric constant κ 3% low and 37% (76 cases); Tauc gap 13% low and 23% (31 cases, and 1 with no value). Over amorphous materials of all sorts, they were 1% high and 2% for 50 bond lengths, and 1% high and 13% for 53 coordination numbers. No formation energy or thermal conductivity was compared.", "properties": {"density": {"bar": "met", "least_change_taken_as_resolved": "12%"}, "Young's modulus": {"bar": "missed, with an error in a change of 21% (23% among films), against a bar of 11% and 64% for predicting no change", "least_change_taken_as_resolved": "26%"}, "refractive index": {"bar": "missed, with an error in a change of 4.1% among films, against a bar of 3.5% and 19% for predicting no change", "least_change_taken_as_resolved": "7%"}, "dielectric constant κ": {"bar": "missed, with an error in a change of 37% (45% among films), against a bar of 15% and 90% for predicting no change", "least_change_taken_as_resolved": "57%"}, "Tauc gap": {"bar": "missed, with an error in a change of 23%, against a bar of 9% and 39% for predicting no change", "least_change_taken_as_resolved": "26%"}, "mean bond length": {"bar": "missed, with an error in a change of 2.7% among films, against a bar of 2% and 22% for predicting no change", "least_change_taken_as_resolved": "4%"}, "mean coordination number": {"bar": "missed, with an error in a change of 13% (15% among films), against a bar of 10% and 69% for predicting no change", "least_change_taken_as_resolved": "17%"}}}, "atoms_in_the_cell": {"Ga": 11, "O": 69, "Ta": 21}, "density_g_per_cm3": 6.357, "youngs_modulus_gpa": 79.828, "mean_coordination": 5.219, "mean_bond_length_angstrom": 1.935, "formation_energy_ev_per_atom": -2.735, "static_dielectric_constant": 12.312, "refractive_index": 1.945, "tauc_gap_ev": 4.841, "bulk_modulus_gpa": 66.79, "shear_modulus_gpa": 30.684, "electronic_dielectric_constant": 3.651, "hse06_gap_between_levels_at_gamma_ev": 4.263, "failures": [], "structure_from_the_learned_potential": {"cubic_cell_side_angstrom": 11.442, "positions_angstrom": {"Ga": [[1.661, 4.337, 10.564], [6.066, 4.813, 5.497], [5.684, 2.968, 3.3], [9.185, 8.924, 0.859], [3.972, 0.734, 3.466], [0.244, 6.023, 8.148], [5.921, 4.323, 0.162], [10.054, 11.412, 3.064], [0.353, 9.032, 2.743], [1.236, 6.019, 1.908], [10.814, 1.116, 8.229]], "O": [[0.096, 0.784, 9.814], [8.93, 6.203, 3.646], [5.171, 3.007, 1.496], [7.821, 9.506, 7.197], [9.206, 4.919, 0.123], [6.54, 4.379, 7.241], [0.2, 7.832, 4.2], [1.699, 4.877, 8.725], [0.826, 0.143, 0.733], [2.096, 5.962, 4.522], [2.911, 3.102, 11.065], [1.915, 3.777, 6.288], [2.758, 0.172, 4.759], [10.672, 1.971, 4.533], [7.592, 9.857, 0.713], [9.502, 2.152, 11.09], [6.73, 5.154, 1.646], [2.857, 7.229, 2.002], [10.748, 2.845, 7.574], [6.612, 0.022, 6.055], [6.719, 5.19, 10.079], [4.734, 4.925, 3.544], [3.154, 8.427, 4.471], [6.688, 10.547, 9.475], [0.569, 0.858, 6.69], [2.092, 9.768, 2.352], [10.602, 4.505, 5.374], [4.33, 6.064, 8.761], [5.64, 2.848, 10.499], [4.896, 10.298, 3.566], [6.871, 7.29, 7.938], [1.439, 9.378, 6.324], [5.656, 0.442, 0.137], [0.085, 3.368, 10.302], [6.865, 3.593, 4.462], [4.536, 5.573, 0.212], [2.851, 6.746, 6.962], [0.318, 7.653, 1.483], [0.683, 7.46, 9.137], [8.408, 11.412, 3.761], [10.333, 8.721, 10.877], [6.394, 6.591, 5.414], [1.221, 3.236, 3.998], [4.298, 3.466, 8.348], [6.419, 1.462, 8.063], [0.026, 10.664, 4.097], [8.645, 7.263, 1.251], [5.708, 8.235, 10.504], [1.187, 5.911, 11.418], [10.202, 9.802, 2.125], [9.237, 7.255, 5.868], [3.876, 2.558, 3.983], [9.249, 3.797, 2.528], [1.837, 9.227, 11.0], [4.163, 4.642, 5.864], [4.301, 9.717, 0.896], [8.206, 3.24, 9.115], [3.237, 0.402, 10.657], [10.201, 5.329, 8.898], [9.172, 0.36, 7.992], [7.094, 9.101, 4.688], [3.396, 0.833, 1.704], [5.847, 1.06, 3.441], [2.647, 4.786, 2.321], [0.511, 3.128, 1.269], [10.453, 1.383, 2.016], [11.292, 5.315, 2.959], [0.248, 6.597, 6.404], [5.253, 7.576, 2.516]], "Ta": [[4.309, 5.958, 2.014], [2.464, 10.765, 0.537], [5.909, 6.742, 9.389], [6.04, 10.093, 11.227], [3.889, 8.871, 2.769], [7.514, 7.879, 6.114], [2.898, 4.206, 4.303], [10.504, 6.302, 4.669], [1.219, 10.997, 5.493], [4.239, 1.855, 0.144], [6.725, 10.954, 4.31], [0.544, 7.888, 10.919], [6.345, 3.198, 8.63], [7.445, 11.207, 7.856], [11.237, 1.704, 0.041], [3.312, 4.816, 7.608], [1.903, 7.506, 5.627], [9.651, 3.967, 10.046], [10.955, 3.139, 2.882], [8.536, 5.525, 1.875], [0.143, 2.989, 5.903]]}}, "structure_relaxed_by_dft": {"cubic_cell_side_angstrom": 11.399, "positions_angstrom": {"Ga": [[1.624, 4.318, 10.535], [6.02, 4.809, 5.422], [5.712, 2.923, 3.275], [9.169, 8.964, 0.919], [4.007, 0.702, 3.463], [0.192, 5.982, 8.121], [5.918, 4.272, 0.136], [10.105, 0.098, 3.193], [0.356, 9.047, 2.76], [1.278, 6.021, 1.901], [10.747, 1.137, 8.199]], "O": [[0.065, 0.771, 9.783], [8.873, 6.224, 3.642], [5.161, 3.027, 1.48], [7.754, 9.44, 7.196], [9.114, 4.912, 0.132], [6.513, 4.337, 7.156], [0.199, 7.813, 4.213], [1.65, 4.841, 8.681], [0.812, 0.175, 0.746], [2.085, 5.934, 4.462], [2.871, 3.078, 11.026], [1.892, 3.748, 6.241], [2.846, 0.145, 4.813], [10.654, 1.867, 4.447], [7.546, 9.848, 0.799], [9.408, 2.148, 11.044], [6.63, 5.209, 1.641], [2.904, 7.187, 1.965], [10.703, 2.868, 7.52], [6.527, 11.368, 6.035], [6.725, 5.102, 10.0], [4.737, 4.924, 3.556], [3.129, 8.399, 4.439], [6.648, 10.524, 9.466], [0.572, 0.867, 6.661], [2.109, 9.742, 2.332], [10.543, 4.402, 5.229], [4.282, 6.037, 8.75], [5.609, 2.792, 10.436], [4.916, 10.234, 3.551], [6.815, 7.22, 7.951], [1.464, 9.308, 6.383], [5.652, 0.454, 0.206], [0.03, 3.365, 10.234], [6.904, 3.629, 4.386], [4.552, 5.569, 0.121], [2.856, 6.707, 6.917], [0.339, 7.665, 1.491], [0.63, 7.433, 9.099], [8.447, 0.001, 3.87], [10.289, 8.762, 10.869], [6.293, 6.603, 5.404], [1.216, 3.206, 3.954], [4.267, 3.448, 8.319], [6.319, 1.432, 8.012], [0.142, 10.622, 4.114], [8.623, 7.28, 1.265], [5.701, 8.196, 10.526], [1.162, 5.909, 11.37], [10.169, 9.858, 2.189], [9.201, 7.129, 5.916], [3.895, 2.536, 3.957], [9.171, 3.824, 2.534], [1.835, 9.208, 10.939], [4.128, 4.602, 5.838], [4.279, 9.687, 0.902], [8.178, 3.151, 9.01], [3.257, 0.381, 10.595], [10.082, 5.323, 8.857], [9.11, 0.383, 7.915], [7.146, 9.036, 4.669], [3.379, 0.834, 1.702], [5.885, 1.036, 3.393], [2.692, 4.75, 2.272], [0.474, 3.185, 1.235], [10.381, 1.434, 1.981], [11.251, 5.327, 2.924], [0.252, 6.498, 6.359], [5.284, 7.542, 2.484]], "Ta": [[4.379, 5.904, 1.963], [2.443, 10.729, 0.54], [5.86, 6.692, 9.416], [6.023, 10.062, 11.218], [3.901, 8.819, 2.73], [7.487, 7.813, 6.121], [2.901, 4.185, 4.26], [10.464, 6.257, 4.649], [1.301, 10.932, 5.538], [4.222, 1.83, 0.131], [6.749, 10.878, 4.289], [0.522, 7.878, 10.882], [6.307, 3.179, 8.561], [7.385, 11.163, 7.823], [11.154, 1.717, 0.049], [3.273, 4.801, 7.58], [1.893, 7.482, 5.592], [9.547, 3.95, 10.003], [10.895, 3.181, 2.864], [8.46, 5.545, 1.876], [0.156, 2.922, 5.852]]}}, "run_times": ["melt and quench on the learned potential PET-MAD-S 1.6 (with VASP's single points, to correct its pressure), 6 runs (100 to 101 atoms): 7,829 to 10,458 s each on 4 vCPUs (AMD EPYC).", "r²SCAN+rVV10 relaxation in VASP, 6 runs (100 to 101 atoms): 872 to 2,068 s each on 16 vCPUs (AMD EPYC, Intel Xeon).", "r²SCAN response to a field in VASP, 4 runs (100 to 101 atoms): 1,751 to 4,038 s each on 16 vCPUs (AMD EPYC).", "r²SCAN+rVV10 force constants in VASP, 4 runs (100 to 101 atoms): 1,141 to 1,394 s each on 16 vCPUs (AMD EPYC, Intel Xeon).", "r²SCAN+rVV10 elastic constants in VASP, 6 runs (100 to 101 atoms): 1,912 to 2,675 s each on 16 vCPUs (AMD EPYC, Intel Xeon).", "HSE06 levels in VASP, 4 runs (100 to 101 atoms): 258 to 466 s each on 16 vCPUs (AMD EPYC, Intel Xeon).", "r²SCAN optical spectrum in VASP, 4 runs (100 to 101 atoms): 612 to 1,150 s each on 16 vCPUs (AMD EPYC, Intel Xeon).", "r²SCAN response to a field in VASP (again, by damped steps, as the Born charges had missed their sum rule) (101 atoms): 5,116 s on 16 vCPUs (AMD EPYC)."]}